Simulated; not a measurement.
{"formula": "FrKMnCl4", "space_group": "P2_1/m", "property": "magnetic ordering temperature, exchange couplings and magnons", "method": {"name": "r²SCAN+U+rVV10 (U = 1.7 eV on Mn) fit to collinear orders' energies, with a classical Monte Carlo", "program": "The DFT code and UppASD 6.0.2", "known_error": "On oxides and fluorides with a U it was mostly too low, and came within a quarter of the measured ordering temperature for 7 of 9 in our first test but only 1 of 11 in a second, where it gave 0.1 to 2 times the measured one, and it was far too high for a ferromagnetic iodide."}, "notes": ["These values belong to the calculated collinear order, which may well not be the real one, and another order would have others.", "The couplings are from the energies of collinear orders, with the relaxed crystal held. 15 runs were made, in cells of up to 28 atoms. The k-meshes have 12 to 24 points.", "The model leaves out anisotropy, which can hold a collinear order against a small gain.", "The Curie–Weiss temperature is much rougher than an ordering temperature, and can have the wrong sign where couplings compete.", "A coupling's neighbours are the number of such pairs that an atom of its first site has, on average.", "With the same couplings, quantum spins S would have mean-field and Curie–Weiss temperatures (S + 1)/S times as large as these classical ones.", "With a U the couplings and magnons may still be too strong. Classical spins order too low, which can hide that in the temperature.", "The values leave out spin–orbit coupling.", "The remaining notes are on the crystal's structure and ground state.", "Nearly all the compounds of Fr from which the hull is built are copies of like elements' compounds, so a missing competing phase is likelier than usual.", "In our tests on five chlorides and bromides, the gap in r²SCAN with a U was up to 1.5 eV too narrow.", "r²SCAN+U+rVV10 can choose the wrong magnetic order, or give one to a crystal that really has none."], "caution": "Some of these results are doubtful; see the notes after them.", "values": {"neel_temperature_K": null, "mean_field_temperature_K": null, "curie_weiss_temperature_K": -3.3, "model_keeps_the_order": false, "magnon_bandwidth_meV": null, "mean_spins_with_what_they_induce_μB": {"Mn": 5.0}, "chief_couplings": [{"pair": "Mn–Mn", "distance_Å": 5.89, "neighbours": 2, "spins": "opposed", "J_meV": -0.1}, {"pair": "Mn–Mn", "distance_Å": 6.43, "neighbours": 2, "spins": "parallel", "J_meV": 0.04}, {"pair": "Mn–Mn", "distance_Å": 6.51, "neighbours": 2, "spins": "opposed", "J_meV": -0.06}, {"pair": "Mn–Mn", "distance_Å": 6.64, "neighbours": 2, "spins": "opposed", "J_meV": -0.14}, {"pair": "Mn–Mn", "distance_Å": 7.24, "neighbours": 2, "spins": "parallel", "J_meV": -0.17}]}, "structure": {"cell": {"a": 6.426, "b": 7.241, "c": 10.213, "beta": 113.92}, "sites": [["Fr", "2e", 0.1586, 0.25, 0.4066], ["K", "2e", 0.3113, 0.25, 0.9732], ["Mn", "2e", 0.6709, 0.25, 0.7897], ["Cl", "2e", 0.8897, 0.25, 0.6555], ["Cl", "2e", 0.8786, 0.25, 0.0406], ["Cl", "4f", 0.5652, 0.489, 0.2561]], "relaxed_in": "r²SCAN+U+rVV10 (U = 1.7 eV on Mn)", "starting_structure": "a guess, made by putting other elements into another crystal's structure, with its cell estimated from like compounds, by learned potentials and a fit to DFT's volumes"}, "ground_state": {"method": "r²SCAN+U+rVV10", "program": "dft", "energy_above_hull_meV_per_atom": 52, "magnetic_order": "antiferromagnetic"}, "notes_on_the_results": {"notes": ["They are fitted to E = −Σ J e·e over pairs of unit vectors, so a positive J favours parallel spins. There are 6 couplings, out to 9.0 Å, which take in those of longer bonds. Of the couplings, 1 is too small to tell from none, and taken as none. The fit misses the energies by 0.01 meV per spin, where those energies span 0.66 meV per spin.", "All of one atom's couplings add up to: Mn +0.34 meV. In such a sum each counts as positive where it favours this order. In the model, parallel spins lie 0.60 meV per spin above this order, with the structure held.", "Cooled in UppASD, the model ends in a spiral or canted state, 0.11 meV per spin below this order. That gain is 38.6% of the cooled state's energy. In that state the Mn–Mn pairs at 6.64 Å that are opposed in this order have a mean cosine of −0.45, and the Mn–Mn pairs at 7.24 Å that are parallel in this order have a mean cosine of −0.60.", "In a classical Monte Carlo (UppASD) the cooled state orders at 1.1 K, against 2.1 K in mean field. Since that state isn't the collinear order that was calculated, neither of its temperatures is given as a value.", "The remaining notes are on the crystal's structure and ground state.", "The crystal's relaxation moved far from the starting structure."]}, "run_times": {"this_property": ["r²SCAN+U+rVV10 single point, 2 runs (14 atoms, 24 k-points, spin-polarised): 96 s to 2.3 min each on 4 vCPUs (Intel Xeon).", "r²SCAN+U+rVV10 single point, 13 runs (28 atoms, 12 k-points, spin-polarised): 50 to 99 s each on 16 vCPUs (Intel Xeon), summing to 13 min.", "UppASD, classical Heisenberg Monte Carlo temperature scan with the model's ground state (2 spins and 10 couplings per cell, supercells of some thousands of spins): 19 s on 16 vCPUs (AMD EPYC).", "Together these used 3.9 vCPU-hours."]}}